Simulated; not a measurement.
{"formula": "Cu10Mn2Fe3Sn5S20", "space_group": "I222", "property": "Bader charges", "method": {"name": "r²SCAN, with Bader's analysis of the density", "program": "our DFT code", "known_error": "In our tests on over 100 crystals, our DFT code's and VASP's mean charges of an element differed by 0.01 e in the median, and by about 0.3 e at most, in perchlorates, where our DFT code's match a calculation with all the electrons."}, "notes": ["A Bader charge is not an oxidation state: in a salt it's usually smaller, and in an alloy it also counts how the atoms share the space.", "Our own script averages the atoms' charges, and gives any maximum of the density on a bond between two like atoms of a non-metal or metalloid to those atoms.", "The values leave out spin–orbit coupling.", "The remaining notes are on the crystal's structure and ground state.", "r²SCAN can choose the wrong magnetic order, or give one to a crystal that really has none."], "caution": "The crystal's structure or ground state is in some doubt; see the notes after the results.", "structure": {"cell": {"a": 5.461, "b": 10.699, "c": 27.311}, "sites": [["Cu", "4g", 0, 0.2492, 0], ["Cu", "8k", 0.0028, 0.2515, 0.5992], ["Cu", "8k", 0.0021, 0.2491, 0.1992], ["Mn", "4i", 0, 0, 0.3002], ["Fe", "2c", 0, 0, 0.5], ["Fe", "4i", 0, 0, 0.0995], ["Sn", "2b", 0.5, 0, 0], ["Sn", "4j", 0, 0.5, 0.0987], ["Sn", "4j", 0, 0.5, 0.3009], ["S", "8k", 0.2387, 0.1322, 0.5473], ["S", "8k", 0.2394, 0.1313, 0.9482], ["S", "8k", 0.2391, 0.1313, 0.1473], ["S", "8k", 0.247, 0.1354, 0.3503], ["S", "8k", 0.248, 0.1357, 0.7496]], "relaxed_in": "r²SCAN", "starting_structure": "a calculated one from the Materials Project"}, "values": {"mean_charges_e": {"Cu": 0.55, "Mn": 1.2, "Fe": 1.05, "Sn": 1.5, "S": -0.93}, "mean_basin_volumes_Å3": {"Cu": 13.8, "Mn": 13.8, "Fe": 13.1, "Sn": 18.8, "S": 24.9}}, "ground_state": {"method": "r²SCAN", "program": "our DFT code", "energy_above_hull_meV_per_atom": 16, "magnetic_order": "antiferromagnetic"}, "notes_on_the_results": {"notes": ["The remaining notes are on the crystal's structure and ground state.", "Without a U, the gap in r²SCAN of a compound with moments on an open d shell can be several times too narrow."]}, "run_times": {"this_property": ["Our DFT code, r²SCAN single point with Bader charges (80 atoms, 32 k-points, spin-polarised): 9.8 min on 16 vCPUs (AMD EPYC)."]}}